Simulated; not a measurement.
{"title": "Electromigration: the electrons' wind on dissolved Nb as it jumps into a vacancy of Ru", "method": "Plane-wave PAW DFT, at 570 eV with a Fermi–Dirac smearing of 0.1 eV and no spin–orbit coupling, in a cell of 72 sites at the cold lattice. r²SCAN relaxed this named jump's ends, from shaken starts, and its path, by a nudged elastic band of five images, and searched its start and top for lower electronic states. Other routes through the crystal weren't searched here. On a spline through that band, and with no further relaxation, 9 images (half of them by symmetry) gave self-consistent Hamiltonians on 6×6×6 k-points, which the program projected on s, p and d orbitals on 2×2×2. The highest energy is that of a parabola through the top three. The wind is from our own script, and not from that program. It sets each Hamiltonian into the infinite crystal, solves for the scattered waves at the Fermi level (broadened by 0.06 eV) to all orders, fills them as a current would with one relaxation time for all, and sums their work on the atom and its yielding neighbours. Between images it interpolates the Hamiltonians by a cubic, and takes more points of that wherever the force peaks. PBEsol, RPBE and LAK take the same path, scaled to each one's own volume of the crystal, and start from the same spin state. This is a jump in the bulk, whereas atoms in a thin line mostly move along its boundaries and faces. LAK's energies aren't given.", "our tests": "From cells of 64 sites to ones of 108 or 125, r²SCAN's K changed by 1 to 11% for the own atoms of Al, Cu and Mo, by 9 µΩ·cm (over half of a value near zero) for Rh's, and by 40% for Ni in NiAl. From about 100 sites to twice as many, it changed by 7% for that jump and by 4% for one of Al in CuAl2. Twice as many images changed it by 2% or less for Mn in Cu and Nb in Al3Nb, by 3 and 12 µΩ·cm (17% and nearly all, of values near zero) for Ir in IrAl and Rh in RhSi, and by 6 to 48% for Co in Cu, Rh, Ir, W and Co2Si, whose electronic state seems to switch on the way. A band of 11 images changed it by at most 5% in five crooked jumps, and twice the broadening raised Mo's by 11%. On unrelaxed jumps in PBEsol, a rough second route through the program's own linear response gave the force at the top within about 15% in Cu and Al and 35% in Mo. The single relaxation time is untested, and matters most where electrons and holes nearly cancel.", "lab check": "This method missed its lab check. Against 14 firmly measured effective charges times resistivities, nearly all in noble or simple metals, the main method had the wrong sign in 1 (sodium, whose cold cell distorted), and erred by a factor of 1.7 on average, with a wrong sign counted as tenfold. Against 14 less certain ones it had the wrong sign in 4, and the factor was 3.3. In transition metals its sign was wrong in 3 of 4. Most measurements include the direct force, and laboratories differ severalfold. We found none for Ru, Mo, Rh, Ir, W or a compound.", "host": {"formula": "Ru", "structure": "hcp", "space group": "P6_3/mmc (194)", "a, b and c in r²SCAN, Å": [2.705, 2.705, 4.264]}, "jump": {"sites": "from the Ru site to another", "length, Å": 2.7, "in units of a, b and c": [1.0, 1.0, 0.0], "its path, in r²SCAN": "With its copies this jump leads only within layers."}, "result": {"about": "K is the current's work over the whole jump, divided by the jump's length, the charge e and the current density. It's negative where the atom is pushed along the electrons' flow, towards the anode, and K over the metal's resistivity is the wind's part of this jump's effective charge Z*. The field's direct force isn't in it. An element's measured Z* combines all the jumps that carry it through the crystal, and a solute's also has the flow of vacancies around it.", "the wind's coefficient K, in µΩ·cm, for a current along the jump": {"r²SCAN": 108, "PBEsol": 102, "RPBE": 109, "LAK": 119}, "K with the Fermi level 0.05 eV lower and higher, in r²SCAN": [107, 109], "direction": "As calculated, with the current along the jump, the wind pushes it against the electrons' flow in each method, and their range is 16% of their mean. K's real sign may be the opposite, since this method often had the wrong sign against the few, uncertain measurements in transition metals.", "the size of its mean force at 10 MA/cm², in r²SCAN, eV/µm": 0.11, "the highest energy over the start, with no current, eV": {"r²SCAN": 1.45, "PBEsol": 1.47, "RPBE": 1.34}, "rates": {"about": "The common logarithm of (kT/h) exp(−E/kT), per second, for this jump once the vacancy is there, with the highest energy as E. The prefactor is assumed, so it may be a power of ten or two off. In our tests, larger cells changed such barriers by up to 7%, or by up to about 2.5 powers of ten at 105 °C.", "105 °C": {"r²SCAN": -6.4, "PBEsol": -6.7, "RPBE": -5.0}, "400 °C": {"r²SCAN": 2.3, "PBEsol": 2.1, "RPBE": 3.1}}}, "along the path, in r²SCAN": {"the atom's progress along the jump at each image, Å": [0.13, 0.41, 0.72, 1.04, 1.36, 1.68, 2.0, 2.3, 2.59], "energy at each image, eV": [0.0, 0.22, 0.71, 1.23, 1.45, 1.23, 0.71, 0.22, 0.0], "K in each stretch between images, µΩ·cm": [170, 151, 87, 74, 74, 87, 151, 171], "its nearest atoms in r²SCAN, Å": {"at the start": ["2 Ru at 2.64", "1 Ru at 2.67", "2 Ru at 2.68", "1 Ru at 2.70", "2 Ru at 2.73", "1 Ru at 2.77", "1 Ru at 2.79", "1 Ru at 2.86"], "at the top": ["1 Ru at 2.43", "2 Ru at 2.47", "1 Ru at 2.50", "4 Ru at 2.91"]}, "the whole defect's resistivity, µΩ·cm per at.%": {"by our script, with Ziman's formula, along the jump": {"at the start": 9.06, "at the middle image": 11.8}, "at the start, as a mean over directions": {"by that formula": 8.97, "by the program's own solver, in r²SCAN": 8.74}}}, "series": ["The electrons' wind on dissolved Nb in conductors for wiring", "The electrons' wind on atoms that jump 2.70 Å into a vacancy of Ru"], "structures, in r²SCAN": {"crystal": {"primitive vectors, Å": [[2.7045, 0.0, 0.0], [-1.3523, 2.3422, 0.0], [0.0, 0.0, 4.2635]], "atoms, Å": ["Ru 0 1.5615 1.0659", "Ru 1.3523 0.7807 3.1976"], "supercell, in primitive vectors": [[2, 4, 0], [-4, -2, 0], [0, 0, 3]]}, "the jump's two sites, Å": [[0.0, 1.5615, 1.0659], [1.3523, 3.9036, 1.0659]], "the atom and its nearest at the start, from its first site": ["Nb 0.055 0.114 -0.001", "Ru 0.007 1.607 -2.179", "Ru 0.007 1.606 2.179", "Ru -1.368 2.374 0", "Ru 1.375 -0.778 -2.158", "Ru 1.374 -0.777 2.159", "Ru 2.752 -0.015 0", "Ru -1.36 -0.793 -2.146", "Ru -1.36 -0.792 2.147", "Ru -2.711 0.007 0", "Ru 1.349 -2.354 0", "Ru -1.357 -2.375 0", "Ru 2.658 1.573 -2.111", "Ru 2.658 1.573 2.111", "Ru -2.702 1.557 -2.129", "Ru -2.702 1.557 2.129", "Ru -0.001 -3.113 -2.126", "Ru 0 -3.112 2.126", "Ru -0.002 0.003 -4.256", "Ru -0.002 0.003 4.256"], "the atom and its nearest at the top, from its first site": ["Nb 0.751 1.127 -0.001", "Ru 2.857 -0.086 0", "Ru -0.044 1.588 -2.295", "Ru -0.044 1.587 2.294", "Ru -1.412 2.376 0", "Ru 2.687 1.557 -2.131", "Ru 1.348 -0.766 -2.13", "Ru 1.347 -0.764 2.129", "Ru 2.687 1.557 2.131", "Ru 1.368 3.857 -2.118", "Ru -1.306 -0.772 -2.118", "Ru 1.367 3.856 2.118", "Ru -1.306 -0.772 2.119", "Ru 1.342 -2.335 0", "Ru 4.045 2.35 0", "Ru -2.664 -0.009 0", "Ru 0.029 4.656 0"]}, "run_times": ["r²SCAN relaxation of the perfect crystal (2 atoms): 9 s on 8 vCPUs (AMD EPYC).", "r²SCAN relaxations and nudged elastic band in the DFT code (71 atoms): 14,312 s on 16 vCPUs (Intel Xeon).", "r²SCAN single points along a jump, with their models in local orbitals, in the DFT code (71 atoms): 2,986 s on 16 vCPUs (Intel Xeon 6975P-C).", "PBEsol stresses of the perfect crystal, for its volume, in the DFT code (2 atoms): 14 s on 8 vCPUs (AMD EPYC).", "PBEsol single points along a jump, with their models in local orbitals, in the DFT code (71 atoms): 4,405 s on 16 vCPUs (Intel Xeon).", "RPBE stresses of the perfect crystal, for its volume, in the DFT code (2 atoms): 15 s on 8 vCPUs (AMD EPYC).", "RPBE single points along a jump, with their models in local orbitals, in the DFT code (71 atoms): 3,616 s on 16 vCPUs (Intel Xeon).", "LAK stresses of the perfect crystal, for its volume, in the DFT code (2 atoms): 19 s on 8 vCPUs (AMD EPYC).", "LAK single points along a jump, with their models in local orbitals, in the DFT code (71 atoms): 4,524 s on 16 vCPUs (Intel Xeon).", "r²SCAN residual resistivity in the DFT code (71 atoms): 1,159 s on 16 vCPUs (Intel Xeon)."]}